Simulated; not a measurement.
{"formula": "Tl2U2Se5", "space_group": "Cmce", "property": "effective masses", "method": {"name": "r²SCAN+rVV10 without spin–orbit coupling or phonons, as the bare bands' conductivity masses, averaged over each edge's carriers at 300 K", "program": "The DFT code and BoltzTraP2 26.3.1"}, "notes": ["A carrier's mass is the harmonic mean over directions.", "The distance to the next band is the least at one k-point, among the states within 0.1 eV of the edge.", "A density-of-states mass is that of one band with both spins which would hold as many carriers.", "The moments are held in their order, which a real crystal may have lost at 300 K. Another order, even of nearly the same energy, can halve or double a heavy mass.", "Values are capped at 50 mₑ. A heavier mass is only rough, and the interpolation's noise can make it far too light.", "In reality an actinide's 5f bands are much changed by spin–orbit coupling and by correlation, which are left out, so the figures for any edge that is made of them are only a rough guide.", "Coordinates of k are in the reciprocal axes of the conventional cell.", "The remaining notes are on the crystal's structure and ground state.", "A partly filled 5f shell has several states in r²SCAN, and a calculation can end in one that is up to 0.1 eV per atom above the lowest, with another gap and another ranking of the magnetic orders.", "The ground state's moments on uranium are the spins alone, without the orbital moments that spin–orbit coupling brings. The real moments on uranium, and their order, may be quite different, or they may vanish.", "r²SCAN puts the filled 5f levels of uranium too high and the empty ones too low, so the real gap may be much wider than r²SCAN's. The ground state leaves out spin–orbit coupling, which may narrow or close its gap.", "r²SCAN+rVV10 can choose the wrong magnetic order, or give one to a crystal that really has none."], "caution": "Some of these results are doubtful; see the notes after them.", "values": {"electron_mass_mₑ": 4.4, "electron_masses_by_direction_mₑ": {"along c": 2.9, "along b": 3.2, "along a": "over 50"}, "electron_density_of_states_mass_mₑ": 7.5, "effective_density_of_conduction_states_at_300_K_per_cm3": 5.1e+20, "conduction_bottom_at": "zone-boundary point k = (0.5, 0.5, 0.5)", "distance_to_the_next_conduction_band_of_its_spin_eV": 0.0, "distance_to_the_conduction_bottom_of_the_other_spin_eV": 0.77, "hole_mass_mₑ": 3.6, "hole_masses_by_direction_mₑ": {"along c": 3.2, "along a": 3.7, "along b": 4.0}, "hole_density_of_states_mass_mₑ": 2.0, "effective_density_of_valence_states_at_300_K_per_cm3": 7.1e+19, "valence_top_at": "Γ", "distance_to_the_next_valence_band_of_its_spin_eV": 0.0, "distance_to_the_valence_top_of_the_other_spin_eV": 0.15}, "structure": {"cell": {"a": 15.915, "b": 7.923, "c": 7.924}, "sites": [["Tl", "8d", 0.2023, 0, 0], ["U", "8f", 0, 0.1598, 0.3401], ["Se", "4a", 0, 0, 0], ["Se", "16g", 0.1143, 0.1464, 0.646]], "relaxed_in": "r²SCAN+rVV10", "starting_structure": "a calculated one from the Open Quantum Materials Database"}, "ground_state": {"method": "r²SCAN+rVV10", "program": "dft", "energy_above_hull_meV_per_atom": 9, "magnetic_order": "ferromagnetic", "kind_of_order_is_decided_in_this_method": false}, "notes_on_the_results": {"notes": ["Those differ slightly, which adds to the error of any difference between the runs, and can by itself fail a check.", "Electrons, whose edge lies at the zone-boundary point k = (0.5, 0.5, 0.5): 2.87 mₑ along c, 3.25 along b and 52 along a, with a harmonic mean of 4.44. Their density-of-states mass, that of one band with both spins which would hold as many carriers as all their valleys do, is 7.46 mₑ. Two bands of one spin meet at the edge, to within 5 meV. The other spin's edge lies about 0.77 eV higher.", "HSE06 puts the conduction bottom at Γ, so the electrons' masses may differ from these.", "HSE06 puts the valence top at zone-boundary point k = (1, 0, 0), so the holes' masses may differ from these.", "The gap of these bands, 0.46 eV, is well under HSE06's, 1.05, so their edges may be other states than the real ones, or have other shapes.", "A check of the slopes at some points suggests that the interpolation makes the electrons about 11% too heavy.", "The remaining notes are on the crystal's structure and ground state.", "The magnetic order is undecided, since the states that were compared may fill their orbitals differently."], "on_the_method": {"known_error": "We have no test on magnets or on bands as narrow as its electrons' and holes', whose masses depend strongly on the functional, and whose real carriers often hop as small polarons."}}, "run_times": {"this_property": ["r²SCAN+rVV10 single point with band energies (18 atoms, 200 k-points, bands at 36 k-points, spin-polarised): 2.0 min on 16 vCPUs (Intel Xeon).", "r²SCAN+rVV10 single point with band energies, 7 runs (18 atoms, 200 k-points, spin-polarised): from 2.3 min (bands at 4 k-points) to 15 min (bands at 254 k-points) on 16 vCPUs, summing to 60 min.", "BoltzTraP2, band interpolation and Boltzmann transport (18 atoms, 19 bands, 465 irreducible k-points): 22 s on 4 vCPUs (AMD EPYC).", "Together these used 17 vCPU-hours."]}}